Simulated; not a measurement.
{"formula": "RbLuHgTe3", "space_group": "Cmcm", "property": "Bader charges", "method": {"name": "r²SCAN+rVV10, with Bader's analysis of the density", "program": "our DFT code", "known_error": "In our tests on over 100 crystals, our DFT code's and VASP's mean charges of an element differed by 0.01 e in the median, and by about 0.3 e at most, in perchlorates, where our DFT code's match a calculation with all the electrons."}, "notes": ["Sites are numbered by element in the order of the structure's list, and are given only where an element's atoms differ by 0.05 e or more.", "A Bader charge is not an oxidation state: in a salt it's usually smaller, and in an alloy it also counts how the atoms share the space.", "Our own script averages the atoms' charges, and gives any maximum of the density on a bond between two like atoms of a non-metal or metalloid to those atoms.", "The values leave out spin–orbit coupling.", "The remaining notes are on the crystal's structure and ground state.", "Without spin–orbit coupling, a narrow gap in r²SCAN+rVV10 of a compound of Sb, Te, Hg or Tl can be too wide as well as too narrow.", "With spin–orbit coupling a gap in r²SCAN+rVV10 is usually too narrow, so it needn't be nearer the real one than the gap without."], "structure": {"cell": {"a": 4.41, "b": 15.976, "c": 11.614}, "sites": [["Rb", "4c", 0, 0.2458, 0.25], ["Lu", "4a", 0, 0, 0], ["Hg", "4c", 0, 0.5455, 0.25], ["Te", "4c", 0, 0.9302, 0.25], ["Te", "8f", 0, 0.3705, 0.541]], "relaxed_in": "r²SCAN+rVV10", "starting_structure": "a calculated one from the Open Quantum Materials Database"}, "values": {"mean_charges_e": {"Rb": 0.8, "Lu": 1.84, "Hg": 0.01, "Te": -0.88}, "charges_of_unlike_sites_e": {"Te1": -0.82, "Te2": -0.91}, "mean_basin_volumes_Å3": {"Rb": 29.0, "Lu": 16.1, "Hg": 26.0, "Te": 44.5}}, "ground_state": {"method": "r²SCAN+rVV10", "program": "our DFT code", "energy_above_hull_meV_per_atom": 3, "magnetic_order": "none"}, "run_times": {"this_property": ["Our DFT code, r²SCAN+rVV10 single point with Bader charges (12 atoms, 120 k-points): 65 s on 4 vCPUs (Intel Xeon)."]}}